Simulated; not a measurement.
{"formula": "CdZnO2", "space_group": "Cm", "property": "band gap", "method": {"name": "HSE06, without phonons or spin–orbit coupling, but for the values that name the coupling", "program": "dft", "known_error": "In our tests on 31 oxides and halides of Zn, Cd, Ga, In, Ge, Sn or Sb, HSE06's gap was nearly always narrower than the measured one, by 0.55 eV on average."}, "caution": "The crystal's structure or ground state is in some doubt; see the notes after the results.", "values": {"band_gap_eV": 1.38, "gap_type": "direct", "valence_top_at": "Γ", "conduction_bottom_at": "Γ", "least_direct_gap_eV": 1.38, "band_gap_with_spin_orbit_eV": 1.38}, "structure": {"cell": {"a": 12.443, "b": 3.156, "c": 5.298, "beta": 89.41}, "sites": [["Cd", "2a", 0, 0, 0], ["Cd", "2a", 0.2399, 0, 0.0548], ["Zn", "2a", 0.3644, 0, 0.4908], ["Zn", "2a", 0.6288, 0, 0.538], ["O", "2a", 0.2176, 0, 0.6429], ["O", "2a", 0.4862, 0, 0.7007], ["O", "2a", 0.615, 0, 0.1701], ["O", "2a", 0.8548, 0, 0.2432]], "relaxed_in": "r²SCAN", "starting_structure": "a calculated one from the Alexandria database"}, "ground_state": {"method": "r²SCAN", "program": "dft", "energy_above_hull_meV_per_atom": 85, "band_gap_eV": 0.4, "magnetic_order": "none"}, "notes_on_the_results": {"notes": ["Spin–orbit coupling doesn't change the gap in r²SCAN on this structure, and so is taken not to change HSE06's.", "The remaining notes are on the crystal's structure and ground state.", "Another structure of this formula, one from Alexandria in space group Pna2_1, lies 44 meV per atom below the crystal."]}, "run_times": {"this_property": ["HSE06 single point with band energies (8 atoms, 162 k-points, bands at 6 k-points): 24 s on 16 vCPUs (AMD EPYC).", "r²SCAN+SOC single point with band energies (8 atoms, 162 k-points, with a search for the band edges over many further k-points): 20 s on 16 vCPUs (AMD EPYC).", "Together these used 12 vCPU-minutes.", "Of these, the runs added for a study of the band edges with spin–orbit coupling (methods run: r²SCAN+SOC) used 5.3 vCPU-minutes.", "A calculation may also rest on runs that weren't added for it."]}}